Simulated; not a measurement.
{"formula": "NbPt6Al", "space_group": "P4/mmm", "property": "relaxed structure and formation energy", "method": {"name": "r²SCAN", "program": "our DFT code", "known_error": "On alloys and other crystals with few anions or none in our tests, it missed measured formation enthalpies by 0.05 eV per atom and volumes by 1.5% on average. Its competing phases and elements may have used any of our builds. Put on one zero, their energies agreed within 0.13 meV per atom in nine of ten, but about one magnetic run in fifty ended in another state."}, "notes": ["A learned potential took the relaxation's first steps, and DFT finished it. No distortion of lower symmetry was looked for, except any that an order of spins or orbitals brings, so the crystal may be unstable against one.", "The values with spin–orbit coupling rest on a further run, with no atom moved. All the others leave it out. In our tests on six compounds, our DFT code and VASP differed by 0.01 eV per atom on average in the coupling's effect on the formation energy.", "The hull is built from a list of measured and predicted phases of these elements, in the same method. Most of those were relaxed by a learned potential and then loosely by DFT, which in a few left the potential's cell as it was.", "In our tests the cohesive energies of 22 transition metals missed by 0.4 eV per atom on average, and a compound carries its elements' errors in proportion.", "The states at the Fermi level are averaged over about 0.1 eV.", "A label such as Pt1 counts that element's sites, in the structure's order.", "The formation energy is relative to bcc Nb, fcc Pt and fcc Al.", "Our list of phases has no other structure of this formula, so none was compared."], "values": {"formation_energy_eV_per_atom": -0.728, "energy_above_hull_meV_per_atom": 8, "cohesive_energy_eV_per_atom": 6.24, "band_gap_eV": 0.0, "states_at_fermi_level_per_eV_per_atom": 0.21, "unenhanced_sommerfeld_coefficient_mJ_per_K2_per_mol_of_atoms": 0.5, "density_g_per_cm3": 17.59, "volume_Å3_per_atom": 15.23, "magnetic_order": "none", "formation_energy_with_spin_orbit_eV_per_atom": -0.704, "band_gap_with_spin_orbit_eV": 0.0, "states_at_fermi_level_with_spin_orbit_per_eV_per_atom": 0.19, "dimensions_of_bonding": 3, "is_polar": false, "nearest_neighbours_Å": {"Nb–Pt": 2.78, "Pt–Al": 2.78, "Pt–Pt": 2.78}, "neighbours": {"Nb": "12 Pt (8 at 2.78 and 4 at 2.79 Å) [cuboctahedron]", "Pt1": "8 Pt at 2.78 Å and 4 Nb at 2.79 Å [cuboctahedron]", "Pt2": "8 Pt at 2.78 Å and 4 Al at 2.79 Å [cuboctahedron]", "Pt3": "2 Nb at 2.78 Å, 8 Pt (4 at 2.78 and 4 at 2.79 Å) and 2 Al at 2.78 Å [cuboctahedron]", "Al": "12 Pt (8 at 2.78 and 4 at 2.79 Å) [cuboctahedron]"}, "shortest_distances_of_other_pairs_Å": {"Nb–Al": 3.92, "Nb–Nb": 3.94, "Al–Al": 3.94}, "lowest_mixture_of_other_formulas": [{"formula": "NbPt9Al2", "space_group": "P4/mmm", "share_of_atoms": 0.75, "formation_energy_eV_per_atom": -0.74, "structure_is_by_analogy": true}, {"formula": "NbPt3", "space_group": "Pmmn", "share_of_atoms": 0.25, "formation_energy_eV_per_atom": -0.724, "structure_is_from": "the Materials Project"}], "energy_above_that_mixture_meV_per_atom": 8}, "structure": {"cell": {"a": 3.941, "c": 7.843}, "sites": [["Nb", "1a", 0, 0, 0], ["Pt", "1c", 0.5, 0.5, 0], ["Pt", "1d", 0.5, 0.5, 0.5], ["Pt", "4i", 0, 0.5, 0.2492], ["Al", "1b", 0, 0, 0.5]], "relaxed_in": "r²SCAN", "before_relaxation": {"source": "a calculated one from the Alexandria database", "space_group": "P4/mmm", "cell": {"a": 3.971, "c": 7.907}, "sites": [["Nb", "1a", 0, 0, 0], ["Pt", "1c", 0.5, 0.5, 0], ["Pt", "1d", 0.5, 0.5, 0.5], ["Pt", "4i", 0, 0.5, 0.2493], ["Al", "1b", 0, 0, 0.5]]}}, "notes_on_the_results": {"notes": ["No lower state came from starting with parallel or opposed spins.", "Its electrons could fill whole bands, but these overlap the next by at least 1.09 eV."]}, "run_times": {"relaxation_and_ground_state": ["The learned potential PET-MAD, first guess at the structure, which DFT may not use (8 atoms): 13 s on 4 vCPUs (AMD EPYC).", "Our DFT code, r²SCAN single point, 11 runs: from 7 s (8 atoms, 294 k-points, light settings) to 30 s (16 atoms, 150 k-points, spin-polarised, light settings) on 4 vCPUs (AMD EPYC), summing to 2.9 min.", "Our DFT code, r²SCAN single point (16 atoms, 150 k-points, spin-polarised, light settings): 11 s on 16 vCPUs (AMD EPYC).", "Our DFT code, r²SCAN relaxation (8 atoms, 294 k-points, 4 steps): 11 s on 4 vCPUs (AMD EPYC).", "Our DFT code, r²SCAN single point with band energies (8 atoms, 384 k-points, bands at 186 k-points): 19 s on 4 vCPUs (AMD EPYC).", "Our DFT code, r²SCAN single point with density of states (8 atoms, 144 k-points, 1,152-point k-mesh for the density of states): 16 s on 4 vCPUs (AMD EPYC).", "Our DFT code, r²SCAN+SOC single point with density of states (8 atoms, 144 k-points, 1,152-point k-mesh for the density of states): 11 s on 16 vCPUs (AMD EPYC).", "Together these used 22 vCPU-minutes."]}}